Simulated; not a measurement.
{"formula": "CeIr4B4", "space_group": "P4_2/n", "property": "a calculation that gave no result", "of": {"calculation": "small strains"}, "method": {"name": "small strains, for the crystal as relaxed in r²SCAN", "program": "The DFT code for the ground state"}, "notes": ["The remaining notes are on the crystal's structure and ground state.", "A real form can lie above another if it is made at high pressure or temperature. DFT can also misrank two forms, as r²SCAN puts rutile above anatase, and hcp Co above bcc.", "r²SCAN leaves the 4f electron of trivalent Ce at the Fermi level, which can make an insulator a metal. A partly filled 4f shell has several states in r²SCAN, and a calculation can end in one that is up to 0.1 eV per atom above the lowest.", "r²SCAN can give a metal moments that are too large, or that the real one lacks, and can choose the wrong order."], "caution": "The crystal's structure or ground state is in some doubt; see the notes after the results.", "structure": {"origin_choice": 2, "cell": {"a": 7.688, "c": 3.95}, "sites": [["Ce", "2a", 0.25, 0.25, 0.25], ["Ir", "8g", 0.089, 0.6414, 0.1416], ["B", "8g", 0.0291, 0.9081, 0.1427]], "relaxed_in": "r²SCAN", "starting_structure": "a calculated one from the Materials Project"}, "ground_state": {"method": "r²SCAN", "program": "dft", "energy_above_hull_meV_per_atom": 9, "magnetic_order": "antiferromagnetic"}, "notes_on_the_results": {"notes": ["A strained cell's electrons did not reach self-consistency.", "The remaining notes are on the crystal's structure and ground state.", "The crystal lies 9 meV per atom above another structure of this formula, one from our own calculations in space group P-1.", "In its magnetic order, a distortion strains the crystal by up to 0.3% and shifts atoms by up to 0.03 Å, which is averaged out in the structure that is given."]}, "run_times": {"this_calculation": ["r²SCAN relaxation in a fixed cell for the elastic constants, 7 runs (36 atoms, 6×6×6 k-mesh, spin-polarised): from 16 min (7 steps) to 47 min (6 steps) on 16 vCPUs (AMD EPYC), summing to 2.7 h.", "r²SCAN relaxation in a fixed cell for the elastic constants, with its SCF unconverged, 11 runs (36 atoms, 6×6×6 k-mesh, spin-polarised): from 8.6 min to 69 min (4 steps) on 16 vCPUs (AMD EPYC), summing to 4.8 h.", "Together these used 120 vCPU-hours."]}}